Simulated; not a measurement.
{"formula": "YCrSnO6", "space_group": "Cc", "property": "orbital make-up of the electronic states", "method": {"name": "r²SCAN+U (U = 1 eV on Cr), with Löwdin's projections of the states", "program": "our DFT code", "known_error": "In our tests on eleven compounds of Cr to Ni, VASP's U, which acts on other orbitals than our DFT code's, gave the d states 1 to 9 points more of the valence edge, in one made the lowest empty state another band's, and moved the d states' centre up by up to 0.4 eV and the anion's p down by up to 0.6 in the five where those were compared, while another choice of orbitals often changes a share by 10 to 60% of itself."}, "notes": ["Our DFT code projects the states on free atoms' orbitals, made orthogonal by Löwdin's method, and our own script averages over energy, so counts and shares are approximate.", "A shell's centre is the mean energy of the middle 80% of its filled states, over all its element's atoms, and its marks are the means around their 10% and 90% points. Its count includes its share of the bonds, so a formally empty shell has one too.", "What a shell has below the lowest energy that is counted, as in the 2s bands of N, O and F, is left out, so its count can be short.", "Energies are from the valence-band top, and states are counted down to −12 eV, or −17 for Sn 5s. A shell may have gaps between its marks, so its centre is a mean and needn't be a level. Weight in a distant band can pull a mark far out, and the centre too.", "The U lowers the filled states of the shell that it acts on and raises the empty ones, so these figures depend on its size.", "The shares of the highest filled and the lowest empty state are means over any states that are degenerate with them. Those within 0.3 eV can differ, since a flatter band nearby can outweigh that state.", "The rest of the states lies in shells that aren't named, such as most elements' outer s, or in no orbital, as between the atoms. Most metals' empty p shells aren't projected on, so their neighbours' counts and shares take in part of that weight.", "The d shell of Y is wide enough to take in part of the neighbours' states, so its weight in the filled states can be too high.", "These states are calculated without spin–orbit coupling, which would split Sn 5p.", "The remaining notes are on the crystal's structure and ground state.", "r²SCAN+U can choose the wrong magnetic order, or give one to a crystal that really has none.", "With a U, an order of the d orbitals can distort a crystal far more than it really does."], "caution": "The crystal's structure or ground state is in some doubt; see the notes after the results.", "values": {"filled_shells": {"Y 4d": {"electrons_per_atom": 1.0, "centre_eV": -2.99, "lower_mark_eV": -5.0, "upper_mark_eV": -0.9}, "Cr 3d": {"electrons_per_atom": 3.8, "centre_eV": -3.65, "lower_mark_eV": -5.3, "upper_mark_eV": -0.7}, "Sn 5s": {"electrons_per_atom": 0.6, "centre_eV": -6.23, "lower_mark_eV": -6.7, "upper_mark_eV": -2.9}, "Sn 5p": {"electrons_per_atom": 0.8, "centre_eV": -4.06, "lower_mark_eV": -5.1, "upper_mark_eV": -1.6}, "O 2p": {"electrons_per_atom": 4.9, "centre_eV": -2.54, "lower_mark_eV": -5.0, "upper_mark_eV": -0.7}}, "shares_within_0.3_eV_of_the_valence_band_top_percent": {"O 2p": 59, "Cr 3d": 34, "Y 4d": 2, "Sn 5p": 1, "the rest": 3}, "shares_within_0.3_eV_of_the_conduction_band_bottom_percent": {"Cr 3d": 57, "O 2p": 34, "Y 4d": 3, "Sn 5s": 1, "Sn 5p": 1, "the rest": 4}, "shares_of_the_highest_filled_state_percent": {"O 2p": 64, "Cr 3d": 29, "Y 4d": 3, "the rest": 3}, "shares_of_the_lowest_empty_state_percent": {"Cr 3d": 60, "O 2p": 29, "Y 4d": 5, "Sn 5s": 2, "Sn 5p": 1, "the rest": 3}, "other_spins_edge_below_the_valence_band_top_eV": 0.4, "other_spins_edge_above_the_conduction_band_bottom_eV": 1.28, "top_and_bottom_have_opposite_spins": false}, "structure": {"cell": {"a": 5.182, "b": 8.875, "c": 9.619, "beta": 90.51}, "sites": [["Y", "4a", 0, 0.0051, 0], ["Cr", "4a", 0.0004, 0.3311, 0.2506], ["Sn", "4a", 0.4901, 0.1681, 0.2478], ["O", "4a", 0.1184, 0.4821, 0.3598], ["O", "4a", 0.1503, 0.1857, 0.3591], ["O", "4a", 0.1812, 0.1759, 0.8609], ["O", "4a", 0.2841, 0.3285, 0.1383], ["O", "4a", 0.3277, 0.3064, 0.6386], ["O", "4a", 0.3453, 0.0068, 0.6381]], "relaxed_in": "r²SCAN+U (U = 1 eV on Cr)", "starting_structure": "a calculated one from the Open Quantum Materials Database"}, "ground_state": {"method": "r²SCAN+U", "program": "our DFT code", "energy_above_hull_meV_per_atom": 173, "magnetic_order": "ferromagnetic"}, "notes_on_the_results": {"notes": ["The remaining notes are on the crystal's structure and ground state.", "The crystal's relaxation began in space group P-31c with 18 atoms in the primitive cell, and didn't keep that symmetry.", "The electrons with a U may settle in several states, and this is the lowest that a search found in this cell.", "In our tests on oxides of tetravalent or pentavalent Cr, so narrow a gap in r²SCAN with a U was typically a quarter of HSE06's. So it may be several times too narrow, though the only one that we could set against measurement was too wide."]}, "run_times": {"this_property": ["Our DFT code, r²SCAN+U single point with density of states (18 atoms, 147 k-points, 1,014-point k-mesh for the density of states, spin-polarised): 2.6 min on 16 vCPUs (AMD EPYC)."]}}